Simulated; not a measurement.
{"formula": "La2PtSi", "space_group": "Amm2", "property": "electric field gradients and quadrupole couplings", "method": {"name": "r²SCAN", "program": "dft", "known_error": "These runs use's own PAW data, which differ from the ground state's."}, "notes": ["The gradients are for atoms at rest. Vzz is the tensor's principal value of largest size. A coupling is the size of eQVzz/h, for the isotope's tabulated quadrupole moment Q (Stone, IAEA, INDC(NDS)-0833, 2021). A site's number counts its element's sites in the structure's order.", "Spin–orbit coupling is left out, which can move the gradients at and beside Pt. In our tests it moved some heavy elements' by next to nothing, and Bi's in Bi₂Se₃ by over half.", "We haven't compared a gradient at Pt with measurement, so the known error doesn't cover it."], "caution": "Some of these results are doubtful; see the notes after them.", "structure": {"cell": {"a": 4.319, "b": 4.288, "c": 11.202}, "sites": [["La", "2a", 0, 0, 0], ["La", "2b", 0.5, 0, 0.2778], ["Pt", "2a", 0, 0, 0.7129], ["Si", "2b", 0.5, 0, 0.5727]], "relaxed_in": "r²SCAN", "starting_structure": "a calculated one from the Alexandria database"}, "values": {"sites": {"La1": {"Vzz_1e21_V_per_m2": 6.1, "asymmetry": 0.04, "isotope": "139La", "quadrupole_coupling_size_MHz": 30.4, "highest_NQR_line_MHz": 6.51}, "La2": {"Vzz_1e21_V_per_m2": -7.47, "asymmetry": 0.77, "isotope": "139La", "quadrupole_coupling_size_MHz": 37.2, "highest_NQR_line_MHz": 7.47}, "Pt": {"Vzz_1e21_V_per_m2": 36.9, "asymmetry": 0.15, "Vzz_axis": "along b"}, "Si": {"Vzz_1e21_V_per_m2": -2.43, "asymmetry": 0.68}}}, "ground_state": {"method": "r²SCAN", "program": "dft", "energy_above_hull_meV_per_atom": 25, "magnetic_order": "none"}, "notes_on_the_results": {"notes": ["By Löwdin's projections in the DFT code, Pt's d orbitals hold 8.95 electrons, and dxy + dx²−y² − (dxz + dyz)/2 − dz² is −0.05, with z along the axis of Vzz. These counts move charge from anions to cations, so they compare only between sites with like neighbours, and to about 0.03 electron. A positive imbalance makes Vzz more positive, but uneven p orbitals, which aren't counted, often outweigh it.", "The gradient at Pt is what is left of large parts that cancel.", "At La1, La2 and Si, a coarser mesh of k-points may change the gradient by up to a quarter, or by 0.04 × 10²¹ V/m² where it is small."]}, "run_times": {"this_property": ["r²SCAN single point with electric field gradients (4 atoms, 10,240 k-points): 88 s on 16 vCPUs (Intel Xeon).", "r²SCAN single point with electric field gradients on a coarser k-mesh as a check (4 atoms, 3,840 k-points): 73 s on 4 vCPUs (Intel Xeon).", "r²SCAN single point (4 atoms, 2,112 k-points): 53 s on 4 vCPUs (AMD EPYC).", "Together these used 32 vCPU-minutes."]}}